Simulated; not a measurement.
{"formula": "CuPtF6", "space_group": "Cc", "property": "magnetic ordering temperature, exchange couplings and magnons", "method": {"name": "r²SCAN+U (U = 3 eV on Cu) fit to collinear orders' energies, with a classical Monte Carlo", "program": "The DFT code and UppASD 6.0.2", "known_error": "Our tests had too few crystals with such spins to give its error."}, "notes": ["The couplings are from the energies of collinear orders, with the relaxed crystal held. 15 runs were made, in cells of up to 32 atoms. The k-meshes have 24 to 48 points.", "The Curie–Weiss temperature is much rougher than an ordering temperature, and can have the wrong sign where couplings compete.", "With the same couplings, quantum spins S would have mean-field and Curie–Weiss temperatures (S + 1)/S times as large as these classical ones.", "With a U the couplings and magnons may still be too strong. Classical spins order too low, which can hide that in the temperature.", "The values leave out spin–orbit coupling.", "The remaining notes are on the crystal's structure and ground state.", "In our tests on five chlorides and bromides, the gap in r²SCAN with a U was up to 1.5 eV too narrow. We have tested no fluoride, whose gap may be several eV too narrow.", "With spin–orbit coupling a gap in r²SCAN+U is usually too narrow, so it needn't be nearer the real one than the gap without.", "r²SCAN+U can choose the wrong magnetic order, or give one to a crystal that really has none.", "Where Cu is beyond divalent, the gap and the moments can be false: r²SCAN with a U gave both to LaCuO₃, whose films are paramagnetic metals (Wang et al., arXiv:2504.07369, 2025).", "With a U, an order of the d orbitals can distort a crystal far more than it really does."], "structure": {"cell": {"a": 4.866, "b": 8.462, "c": 9.293, "beta": 90.56}, "sites": [["Cu", "4a", 0, 0.1689, 0], ["Pt", "4a", 0.0117, 0.4839, 0.2502], ["F", "4a", 0.1694, 0.3192, 0.126], ["F", "4a", 0.1749, 0.3539, 0.6291], ["F", "4a", 0.1897, 0.0118, 0.6285], ["F", "4a", 0.3437, 0.4842, 0.3739], ["F", "4a", 0.3451, 0.1738, 0.8738], ["F", "4a", 0.3576, 0.1467, 0.37]], "relaxed_in": "r²SCAN+U (U = 3 eV on Cu)", "starting_structure": "a calculated one from the Alexandria database"}, "values": {"curie_temperature_K": null}, "ground_state": {"method": "r²SCAN+U", "program": "dft", "energy_above_hull_meV_per_atom": 0, "magnetic_order": "ferromagnetic"}, "notes_on_the_results": {"notes": ["Without a U, this fit gave KCuF₃ five times its measured temperature, so with spins on Cu none of the figures below is given as a value.", "They are fitted to E = −Σ J e·e over pairs of unit vectors, so a positive J favours parallel spins. There are 7 couplings, out to 7.3 Å, which take in those of longer bonds. The fit has no separate term for one bond within that reach, at 7.28 Å, so its coupling is either missing or taken in by others. The fit misses the energies by 0.00 meV per spin, where those energies span 1.3 meV per spin. The spins are Cu 1.0 μB, by the orders' net moments.", "The chief couplings in meV, each with the first atom's number of such neighbours: Cu–Cu +0.14 (2 at 4.88 Å), +0.07 (2 at 4.88 Å), +0.03 (2 at 4.88 Å), +0.12 (2 at 5.40 Å), +0.05 (2 at 5.45 Å), +0.03 (2 at 5.45 Å), +0.44 (2 at 7.28 Å).", "All of one atom's couplings add up to: Cu +1.76 meV.", "In the model this order is stable against every small turn, so no spiral, canting or other order lies lower.", "In a classical Monte Carlo (UppASD) it orders at 5.0 K, against 6.8 K in mean field. The Curie–Weiss temperature is +6.8 K for these classical spins.", "Magnons, by UppASD's linear spin-wave theory without anisotropy: their band is 5.5 meV wide, and the stiffness D of ħω = Dq² is 14 meV Å², the geometric mean of three principal values that run from 5.7 to 49. That is an exchange stiffness A of 0.06 pJ/m.", "The remaining notes are on the crystal's structure and ground state.", "The crystal's relaxation began in space group P-31c with 16 atoms in the primitive cell, and didn't keep that symmetry."]}, "run_times": {"this_property": ["r²SCAN+U single point, 2 runs (16 atoms, 48 k-points, spin-polarised): 22 to 24 s each on 4 vCPUs.", "r²SCAN+U single point, 13 runs (32 atoms, spin-polarised): from 12 s to 35 s (both of those: 24 k-points) on 16 vCPUs, summing to 4.3 min.", "UppASD, classical Heisenberg Monte Carlo temperature scan with the model's ground state and spin waves (2 spins and 14 couplings per cell, supercells of some thousands of spins): 33 s on 16 vCPUs (Intel Xeon).", "Together these used 81 vCPU-minutes."]}}